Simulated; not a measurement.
{"formula": "KGaGeO4", "space_group": "P31c", "property": "refractive index and optical absorption", "method": {"name": "r²SCAN by independent particles, moved to HSE06's gap, without excitons, local fields, phonons or spin–orbit coupling", "program": "dft", "known_error": "In our tests on 54 crystals with direct gaps over 1.2 eV, it missed the refractive index measured below the gap by 3% on average, while Abbe numbers were about a quarter too high, and absorption near the edge was often only half the measured."}, "notes": ["The remaining notes are on the crystal's structure and ground state.", "The gap in r²SCAN is typically 20 to 30% too narrow, by our tests."], "structure": {"cell": {"a": 5.271, "c": 9.188}, "sites": [["K", "2a", 0, 0, 0], ["Ga", "2b", "1/3", "2/3", 0.1914], ["Ge", "2b", "1/3", "2/3", 0.8048], ["O", "2b", "1/3", "2/3", 0.9934], ["O", "6c", 0.0111, 0.3571, 0.747]], "relaxed_in": "r²SCAN", "starting_structure": "a guess, made by putting other elements into another crystal's structure, and relaxing or resizing it with learned potentials"}, "values": {"refractive_index_at_long_wavelengths": 1.62, "electronic_permittivity": 2.62, "refractive_index_at_589_nm": 1.64, "refractive_index_at_589_nm_by_polarisation": {"across c": 1.65, "along c": 1.62}, "birefringence_at_long_wavelengths": 0.023, "birefringence_at_589_nm": 0.025, "abbe_number": 48, "onset_of_direct_absorption_at_1_per_μm_eV": 5.57, "onset_above_band_gap_eV": 0.46, "onset_of_direct_absorption_at_10_per_μm_eV": 5.97, "direct_absorption_at_589_nm_per_μm": 0, "efficiency_of_an_ideal_solar_cell_0.5_μm_thick_by_direct_absorption_percent": 0.0}, "ground_state": {"method": "r²SCAN", "program": "dft", "energy_above_hull_meV_per_atom": 0, "magnetic_order": "none"}, "notes_on_the_results": {"notes": ["Every transition is moved up by 1.18 eV, which makes the least direct gap 5.12 eV, as in HSE06. That is also its band gap.", "The transition across r²SCAN's least direct gap, at Γ, is forbidden or nearly so: its Kane energy 2|p|²/m is under 0.01 eV. The first transition at that point whose mean Kane energy is 1 eV or more lies 0.45 eV higher.", "Direct absorption that is under 1 per μm, but can still matter in a thick piece, begins at the least direct gap of 5.12 eV.", "Some polarisation reaches 1 per μm at 5.56 eV, and at 5.68 eV all of them do, a spread of 0.11 eV. By axis, it is first reached at 5.56 eV across c and 5.68 eV along c.", "Up to 12 eV, the mean ε₂, smoothed by 0.1 eV, has peaks of 1.9 at 7.9 eV, 2.4 at 10.8 eV and 2.2 at 11.7 eV.", "The onsets share the error of HSE06's gap. In our tests on crystals other than halides to which it gave 4 to 6 eV, HSE06 missed 14 measured band gaps by 0.4 eV on average, nearly always too narrow, and 28 edges of absorption by as much, either way."]}, "run_times": {"this_property": ["HSE06 single point (14 atoms, 32 k-points): 13 s on 16 vCPUs (Intel Xeon).", "r²SCAN single point with independent-particle optics (14 atoms, 75 k-points, 106 bands, k·p interpolation between the k-points): 53 s on 4 vCPUs (Intel Xeon).", "r²SCAN single point with independent-particle optics (14 atoms, 75 k-points, 1 k-point for the optics, 26 empty bands): 15 s on 4 vCPUs (Intel Xeon).", "Together these used 8.0 vCPU-minutes."]}}